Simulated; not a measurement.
{"formula": "LaHfGa", "space_group": "P4/nmm", "property": "magnetic ordering temperature, exchange couplings and magnons", "method": {"name": "r²SCAN linear response, with a classical Monte Carlo", "program": "The DFT code and UppASD 6.0.2"}, "notes": ["The spins are turned slightly, with all the electrons free to relax, and the energy is mapped on E = −Σ J e·e over pairs of unit vectors, so a positive J favours parallel spins.", "The Curie–Weiss temperature is much rougher than an ordering temperature, and can have the wrong sign where couplings compete.", "A coupling's neighbours are the number of such pairs that an atom of its first site has, on average.", "The values leave out spin–orbit coupling.", "The remaining notes are on the crystal's structure and ground state.", "r²SCAN can give a metal moments that are too large, or that the real one lacks, and can choose the wrong order."], "caution": "Some of these results are doubtful; see the notes after them.", "structure": {"origin_choice": 2, "cell": {"a": 4.415, "c": 8.018}, "sites": [["La", "2c", 0.25, 0.25, 0.3497], ["Hf", "2a", 0.75, 0.25, 0], ["Ga", "2c", 0.25, 0.25, 0.7748]], "relaxed_in": "r²SCAN", "starting_structure": "a calculated one from the Alexandria database"}, "values": {"neel_temperature_K": 120, "mean_field_temperature_K": 195, "curie_weiss_temperature_K": 153, "model_keeps_the_order": true, "magnon_bandwidth_meV": 326, "fastest_magnon_speed_km_per_s": 21, "mean_spins_with_what_they_induce_μB": {"La": 0.5}, "chief_couplings": [{"pair": "La–La", "distance_Å": 3.94, "neighbours": 4, "spins": "parallel", "J_meV": 9.9}, {"pair": "La–La", "distance_Å": 4.41, "neighbours": 4, "spins": "parallel", "J_meV": 3.9}, {"pair": "La–La", "distance_Å": 6.24, "neighbours": 4, "spins": "parallel", "J_meV": -2.0}, {"pair": "La–La", "distance_Å": 6.42, "neighbours": 4, "spins": "opposed", "J_meV": -0.5}, {"pair": "La–La", "distance_Å": 7.38, "neighbours": 8, "spins": "parallel", "J_meV": -0.41}, {"pair": "La–La", "distance_Å": 8.02, "neighbours": 2, "spins": "opposed", "J_meV": 0.8}, {"pair": "La–La", "distance_Å": 10.89, "neighbours": 4, "spins": "opposed", "J_meV": -0.5}]}, "ground_state": {"method": "r²SCAN", "program": "dft", "energy_above_hull_meV_per_atom": 82, "magnetic_order": "antiferromagnetic"}, "notes_on_the_results": {"notes": ["No d or f shell in it has a moment of over 0.25 μB, so the model takes the atoms with the largest moments for its spins. Such moments needn't act as rigid spins, so its temperatures may be far off.", "In this calculation it is a metal.", "All of one atom's couplings add up to: La +50.3 meV. In such a sum each counts as positive where it favours this order. The model fades them out between 12 and 24 Å, and each sum is of the faded ones, though the chief couplings are given whole. In the model, parallel spins lie 5.4 meV per spin above this order, with the structure held.", "In the model this order is stable against every small turn, so no spiral, canting or other order lies lower.", "Moments this small change their size as they turn, which the model leaves out, so the temperatures may be wrong by a factor of two or more.", "The magnons are from linear spin-wave theory without anisotropy. The long waves' speed in the slowest direction couldn't be settled. The higher magnons would be broadened by the electrons' spin flips. The model holds these small moments at a fixed size, so its magnons may be far off.", "The response is on a k-mesh of 363 points, with a smearing of 0.1 eV.", "A metal's distant couplings converge slowly. In our test on 142 metals of up to 16 atoms, by the force theorem, a k-mesh 1.5 times as fine, with the couplings faded out by 36 Å, changed the mean-field temperature by a median 1%. It changed those stiffnesses and magnon speeds that we would give as values by a median 3%, and one in ten by over 14%, and it reversed the order's stability against small turns in 9 of the metals."]}, "run_times": {"this_property": ["r²SCAN single point (12 atoms, 50 k-points, spin-polarised, light settings): 27 s on 4 vCPUs (Intel Xeon).", "r²SCAN single point with exchange couplings (12 atoms, 363 k-points, spin-polarised): 24 min on 16 vCPUs (Intel Xeon).", "UppASD, classical Heisenberg Monte Carlo temperature scan with the model's ground state and spin waves (4 spins and 1,464 couplings per cell, supercells of some thousands of spins): 22 min on 2 vCPUs (AMD EPYC).", "Together these used 7.1 vCPU-hours."]}}